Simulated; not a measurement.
{"formula": "Eu", "space_group": "Im-3m", "property": "sound speeds, the Debye temperature, and rough estimates of the thermal conductivity", "method": {"name": "Christoffel's equation for sound, starting from the crystal as relaxed in optB86b-vdW", "program": "VASP 6.6.1", "run_in": "optB86b-vdW", "by_quantity": ["Debye temperature, longitudinal speed of sound, transverse speed of sound: optB86b-vdW, from the elastic constants"], "in_general": "The elastic constants, from strained cells in the ground state's own method, give the speeds and the Debye temperature. Cahill's model gives the conductivity of a glass, and Slack's formula a rough one for the crystal, with no scattering calculated and the anharmonicity guessed from Poisson's ratio. In our test on 51 measured crystals, with r²SCAN's elastic constants, Slack's was typically off by a factor of 2.6, either way. The ground state's own program gives the stresses. Our own scripts fit the elastic constants to them, and apply the published formulas."}, "values": {"longitudinal_sound_speed_of_a_polycrystal_in_km/s": 2.13, "shear_sound_speed_of_a_polycrystal_in_km/s": 1.22, "Debye_mean_of_the_sound_speeds_in_km/s": 1.26, "highest_sound_speed_in_any_direction_in_km/s": 2.56, "lowest_sound_speed_in_any_direction_in_km/s": 0.69, "acoustic_impedance_of_a_polycrystal_in_MRayl": 13.9, "Debye_temperature_from_the_elastic_constants_in_K": 111, "least_lattice_thermal_conductivity_at_300_K_by_Cahill's_model_in_W/(m_K)": 0.22, "lattice_thermal_conductivity_at_300_K_by_Slack's_formula_in_W/(m_K)": null}, "structure": {"cell": {"a": 4.262}, "sites": [["Eu", "2a", 0, 0, 0]], "relaxed_in": "optB86b-vdW", "starting_structure": "a measured one from the Crystallography Open Database"}, "notes_on_the_results": {"notes": ["Sound, from the elastic constants by VASP's optB86b-vdW: in a polycrystal 2.13 km/s lengthwise and 1.22 in shear, from a bulk modulus of 16.7 GPa, a shear modulus of 9.6 GPa and a density of 6.52 g/cm³. Its acoustic impedance is 13.9 MRayl.", "The three waves' speeds in km/s are 1.79, 1.73 and 1.73 along a. Over all directions they range from 0.69 to 2.56.", "Debye temperature: 111 K, from a mean speed of 1.26 km/s, which is over the single crystal's directions and weights the slowest waves most.", "Cahill's model gives 0.22 W/(m K) at 300 K for the conductivity that its lattice would have as a glass, which is roughly the least that it could have.", "In optB86b-vdW it is a metal, whose electrons carry and scatter heat, so Slack's estimate is left out."]}, "run_times": {"this_calculation": ["The learned potential PET-OMat, finite-difference Hessian to precondition DFT's relaxation, 7 runs (4 atoms): 9 to 10 s each on 4 vCPUs (AMD EPYC), summing to 66 s.", "VASP, optB86b-vdW relaxation in a fixed cell for the elastic constants, 7 runs (4 atoms, 2,400 k-points, spin-polarised): from 35 min (2 steps) to 91 min (4 steps) on 16 vCPUs, summing to 7.2 h.", "Together these used 116 vCPU-hours."]}}